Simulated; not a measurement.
{"formula": "SrGaSn", "space_group": "P6_3/mmc", "property": "shifts of the vibrations at Γ with pressure", "method": {"name": "harmonic modes at Γ, from force constants by perturbation theory in r²SCAN, in cells with 2% less and more volume, with the shape and atoms relaxed", "program": "The DFT code, with our own scripts for the modes and their slopes", "known_error": "In our only test on a metal, Sb, the slope was nearly twice the measured one, while in 14 insulators without moments, half of 62 measured slopes, all under 10 cm⁻¹ per GPa, were met within 0.4."}, "notes": ["A Grüneisen parameter is −d ln ν/d ln V, and a slope is that times the frequency over the bulk modulus, both at zero pressure and 0 K.", "Under 50 cm⁻¹ neither a Grüneisen parameter nor a slope counts as a value, since a small error in the forces can change them much.", "In our tests, two codes' Grüneisen parameters differed by up to 0.15 for lines above 170 cm⁻¹, and mostly by up to 0.4 for those from 90 to 150, and none under 90 was compared. For a line near 90 cm⁻¹ that pressure softens fast, they were −5.9 and −4.4.", "In our tests on 20 non-magnetic metals in r²SCAN, 1.5 times the k-points along each axis changed the highest line's Grüneisen parameter by 3% or less in 18, and by 10 and 14% in the other two.", "The k-points can move a metal's low modes far: in our tests a denser mesh raised one by half in one metal, and made a large imaginary one real in another.", "The values leave out spin–orbit coupling."], "caution": "Some of these results are doubtful; see the notes after them.", "values": {"highest_mode_slope_cm-1_per_GPa": 5.3, "highest_mode_gruneisen_parameter": 1.08, "least_gruneisen_parameter_of_modes_from_50_cm-1": 0.2, "modes": [{"frequency_cm-1": 37, "symmetry": "E2g", "allowed_in": "Raman", "gruneisen_parameter": null, "slope_cm-1_per_GPa": null, "kinetic_energy_and_motion": "Sn 45%, Ga 33%, Sr 23%"}, {"frequency_cm-1": 50, "symmetry": "B2u", "allowed_in": "neither Raman nor infrared", "gruneisen_parameter": null, "slope_cm-1_per_GPa": null, "kinetic_energy_and_motion": "Sn 46%, Ga 33%, Sr 21%"}, {"frequency_cm-1": 51, "symmetry": "B1g", "allowed_in": "neither Raman nor infrared", "gruneisen_parameter": 1.4, "slope_cm-1_per_GPa": 1.7, "kinetic_energy_and_motion": "Sn 47%, Ga 33%, Sr 20%"}, {"frequency_cm-1": 53, "symmetry": "E2u", "allowed_in": "neither Raman nor infrared", "gruneisen_parameter": 1.9, "slope_cm-1_per_GPa": 2.5, "kinetic_energy_and_motion": "Sr 45%, Sn 42%"}, {"frequency_cm-1": 70, "symmetry": "A1g", "allowed_in": "Raman", "gruneisen_parameter": 1.5, "slope_cm-1_per_GPa": 2.6, "kinetic_energy_and_motion": "Ga 53%, Sn 47%"}, {"frequency_cm-1": 77, "symmetry": "E1g", "allowed_in": "Raman", "gruneisen_parameter": 1.8, "slope_cm-1_per_GPa": 3.4, "kinetic_energy_and_motion": "Sn 70%, Ga 30%"}, {"frequency_cm-1": 86, "symmetry": "E1u", "allowed_in": "infrared", "gruneisen_parameter": 2.3, "slope_cm-1_per_GPa": 4.8, "kinetic_energy_and_motion": "Sr 91%"}, {"frequency_cm-1": 98, "symmetry": "E2u", "allowed_in": "neither Raman nor infrared", "gruneisen_parameter": 2.1, "slope_cm-1_per_GPa": 5.1, "kinetic_energy_and_motion": "Sr 55%, Sn 28%, Ga 17%"}, {"frequency_cm-1": 110, "symmetry": "A2u", "allowed_in": "infrared", "gruneisen_parameter": 2.4, "slope_cm-1_per_GPa": 6.4, "kinetic_energy_and_motion": "Sr 87%"}, {"frequency_cm-1": 121, "symmetry": "B2u", "allowed_in": "neither Raman nor infrared", "gruneisen_parameter": 1.4, "slope_cm-1_per_GPa": 4.3, "kinetic_energy_and_motion": "Sr 49%, Ga 49%"}, {"frequency_cm-1": 123, "symmetry": "B2u", "allowed_in": "neither Raman nor infrared", "gruneisen_parameter": 1.9, "slope_cm-1_per_GPa": 5.7, "kinetic_energy_and_motion": "Sn 52%, Sr 30%, Ga 17%"}, {"frequency_cm-1": 127, "symmetry": "A1g", "allowed_in": "Raman", "gruneisen_parameter": 0.2, "slope_cm-1_per_GPa": 0.6, "kinetic_energy_and_motion": "Sn 53%, Ga 47%"}, {"frequency_cm-1": 129, "symmetry": "A2u", "allowed_in": "infrared", "gruneisen_parameter": 1.0, "slope_cm-1_per_GPa": 3.1, "kinetic_energy_and_motion": "Ga 74%"}, {"frequency_cm-1": 129, "symmetry": "E2g", "allowed_in": "Raman", "gruneisen_parameter": 1.7, "slope_cm-1_per_GPa": 5.3, "kinetic_energy_and_motion": "Sr 67%, Sn 33%"}, {"frequency_cm-1": 129, "symmetry": "B1g", "allowed_in": "neither Raman nor infrared", "gruneisen_parameter": 1.3, "slope_cm-1_per_GPa": 4.2, "kinetic_energy_and_motion": "Ga 58%, Sr 36%"}, {"frequency_cm-1": 131, "symmetry": "E1u", "allowed_in": "infrared", "gruneisen_parameter": 1.8, "slope_cm-1_per_GPa": 5.6, "kinetic_energy_and_motion": "Sr 67%, Sn 33%"}, {"frequency_cm-1": 141, "symmetry": "A2u", "allowed_in": "infrared", "gruneisen_parameter": 1.4, "slope_cm-1_per_GPa": 4.8, "kinetic_energy_and_motion": "Sr 68%, Sn 32%"}, {"frequency_cm-1": 142, "symmetry": "B1g", "allowed_in": "neither Raman nor infrared", "gruneisen_parameter": 1.0, "slope_cm-1_per_GPa": 3.6, "kinetic_energy_and_motion": "Sn 47%, Sr 44%"}, {"frequency_cm-1": 192, "symmetry": "E1g", "allowed_in": "Raman", "gruneisen_parameter": 1.01, "slope_cm-1_per_GPa": 4.8, "kinetic_energy_and_motion": "Ga 70%, Sn 30%"}, {"frequency_cm-1": 193, "symmetry": "E2u", "allowed_in": "neither Raman nor infrared", "gruneisen_parameter": 1.03, "slope_cm-1_per_GPa": 4.8, "kinetic_energy_and_motion": "Ga 70%, Sn 30%"}, {"frequency_cm-1": 198, "symmetry": "E2g", "allowed_in": "Raman", "gruneisen_parameter": 1.07, "slope_cm-1_per_GPa": 5.2, "kinetic_energy_and_motion": "Ga 67%, Sn 23%"}, {"frequency_cm-1": 199, "symmetry": "E1u", "allowed_in": "infrared", "gruneisen_parameter": 1.08, "slope_cm-1_per_GPa": 5.3, "kinetic_energy_and_motion": "Ga 67%, Sn 23%"}], "bulk_modulus_GPa": 41, "percent_change_of_axes_for_1_percent_of_volume": {"a": 0.21, "c": 0.58}}, "structure": {"cell": {"a": 4.56, "c": 18.935}, "sites": [["Sr", "2a", 0, 0, 0], ["Sr", "2b", 0, 0, 0.25], ["Ga", "4f", "1/3", "2/3", 0.1607], ["Sn", "4f", "1/3", "2/3", 0.6164]], "relaxed_in": "r²SCAN", "starting_structure": "a measured one from the Crystallography Open Database"}, "ground_state": {"method": "r²SCAN", "program": "dft", "energy_above_hull_meV_per_atom": 0, "magnetic_order": "none"}, "notes_on_the_results": {"notes": ["If it's really a metal, free electrons largely hide the infrared lines.", "A separate calculation of its harmonic spectrum, by frozen waves, found no imaginary mode at its own wavevectors."]}, "run_times": {"this_property": ["r²SCAN relaxation in a fixed cell, 7 runs (12 atoms, 363 k-points): from 10 s (1 step) to 16 s (4 steps) on 16 vCPUs (AMD EPYC), summing to 90 s.", "r²SCAN DFPT Γ-point phonons with their ground state, 3 runs (12 atoms, 363 k-points): 10 to 13 min each on 16 vCPUs (AMD EPYC), summing to 36 min.", "Together these used 9.9 vCPU-hours."]}}